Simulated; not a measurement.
{"material": "amorphous SiO₂/largely crystalline HfO₂ with an oxide layer of 75% Sc and 25% La", "family": "dipole layers between amorphous silica and largely crystalline hafnia", "design": {"dopant": "La", "codopant": "Sc", "share": 75}, "added_cations_1e14_per_cm2": {"La": 1.81, "Sc": 5.44}, "method": "Learned potentials made this structure. NEP89 quenched the two films, and PET-MAD relaxed them, and then, with every mass set to 25 u, melted the middle of the stack at 5000 K, held it at 3200 K for 4.5 ps, cooled it to 1400 K in 9 ps and then to 100 K, and relaxed it. r²SCAN at 500 eV (PAW, Γ point, dipole correction) then relaxed it for up to 12 steps, towards 0.12 eV/Å. Atoms tagged 0 stayed where the potentials put them, and those tagged 2 moved as one body. The undoped stacks' and crystalline oxides' values were calculated beforehand in the DFT code, with the same PAW files. A threshold shift is the vacuum step of a blank, which is the same stack with a layer of HfO₂, less this stack's.", "check_against_measurements": "This method missed its check: for six elements, differences between mean shifts were 0.32 V off, where 0.25 was allowed and predicting no change gives 0.44. That supports a large change's direction, and not its size. The other quantities are unchecked. Measured with Sc alone, in other stacks: −0.05 V for a whole film of its oxide, with fixed charge taken out (Adachi et al., ECS Transactions 11(4), 157, 2007).", "limits": "There is no silicon channel, gate metal or fixed charge, and the layer was put at the interface by hand. The potentials have no explicit long-range electrostatics. PET-MAD's energies favour large dipoles more than r²SCAN's do, so it probably exaggerates differences between layers. The slab's free faces can set its gap. The melt's height is fixed by an assumed volume for each oxide, which the added thickness mostly repeats.", "note": "This is one small glass. Its step scatters from glass to glass by 0.6 to 1.2 V, depending on the layer, so only the mean of many is a prediction. A state's shares are as the DFT code divides it among the atoms, and another division would give other shares.", "zero_of_the_shifts": "The blank only adds HfO₂ to HfO₂, which should shift nothing, yet its vacuum step lies 0.26 ± 0.05 V from that of the stack with no layer, for an unknown cause. So the zero of these shifts is unsure by about that much, and those from the blank were mostly more negative than the measured ones.", "threshold_shift_of_all_cells_V": {"mean": -0.344, "standard_error": 0.061, "cells": 128, "mean_from_the_stack_with_no_layer": -0.079}, "r2SCAN": {"vacuum_step_hafnia_less_silica_eV": -1.062, "slab_gap_eV": 4.263, "highest_filled_state_shares": {"Si": 0.0, "O": 0.94, "Hf": 0.01, "Sc": 0.04, "La": 0.01}, "lowest_empty_state_shares": {"Si": 0.0, "O": 0.41, "Hf": 0.56, "Sc": 0.02, "La": 0.01}, "threshold_shift_V": -0.717, "largest_force_left_eV_per_angstrom": 0.101, "dopants": {"La": {"effective_coordination_number": 5.02, "oxygen_bond_angstrom": 2.408, "share_of_its_oxygens_on_Si": 0.42, "share_of_its_oxygens_on_Hf": 0.5}, "Sc": {"effective_coordination_number": 4.62, "oxygen_bond_angstrom": 2.056, "share_of_its_oxygens_on_Si": 0.4, "share_of_its_oxygens_on_Hf": 0.5}}, "Si_O_Si_bridges": 43, "oxygens_on_one_Si": 10, "O_O_bonds": 0}, "structure_from_the_learned_potentials": {"cell_angstrom": [10.5, 10.5, 29.0], "elements": "Si O O Si O O O O O O O O O O Si O O O O Si O Si O Si O O O Si O O Si O Si Si O O O O O Si O O Si Si Si Si Si O O O O O O Si Si O O O Si Si Si Si O O O O O O Si Si O O O O O Hf O O Hf Hf O O O Hf Hf O Hf O Hf O O Hf O O O O O O O O O O Hf Hf O Hf O Hf Hf Hf O O Hf O O O O O O O O Hf O O O O O O Hf O O Hf O Hf Hf O Hf O Hf Hf Hf O O O O O O Sc Sc Sc Sc Sc O O Sc O O O La O O O O La", "tags": "01100000110010110111111101010010011001101110101111100110110000110000011012222112121222122211122222122121112111112111221112112121122211112221212211111111111111111111", "positions_angstrom": [[5.218, 5.362, 8.081], [3.494, 8.276, 16.243], [8.436, 3.819, 9.478], [4.324, 3.213, 6.192], [1.137, 1.319, 6.008], [6.629, 0.207, 6.21], [0.399, 10.289, 8.162], [4.559, 6.758, 7.522], [0.561, 4.338, 9.592], [0.363, 3.22, 15.591], [2.836, 3.386, 5.55], [2.194, 7.564, 6.738], [0.935, 8.228, 9.991], [7.838, 1.337, 8.328], [1.04, 2.833, 9.311], [9.688, 6.255, 10.136], [4.456, 1.588, 6.321], [9.106, 9.274, 9.947], [7.406, 5.618, 11.653], [8.575, 1.389, 12.479], [5.447, 5.463, 9.698], [4.321, 9.903, 9.516], [3.275, 0.221, 10.405], [4.199, 3.426, 12.946], [0.028, 6.51, 5.59], [9.181, 10.352, 12.411], [10.154, 7.907, 7.743], [0.352, 7.06, 10.957], [5.563, 3.87, 5.316], [4.366, 4.037, 7.615], [10.457, 4.743, 15.13], [4.326, 9.26, 6.369], [7.028, 4.199, 6.018], [9.607, 4.928, 9.209], [1.571, 6.275, 11.659], [3.38, 8.829, 8.734], [7.637, 2.713, 6.226], [5.418, 9.31, 10.536], [4.16, 2.191, 11.883], [1.472, 2.885, 6.286], [5.226, 7.068, 11.877], [7.434, 8.458, 11.926], [5.796, 8.61, 11.932], [0.607, 7.782, 6.42], [1.926, 5.57, 13.095], [0.201, 0.11, 6.541], [8.888, 9.021, 11.549], [5.113, 4.548, 12.242], [7.492, 1.501, 13.687], [2.683, 4.134, 13.008], [5.339, 9.24, 13.332], [1.792, 2.91, 7.878], [9.182, 0.542, 6.229], [5.851, 5.631, 11.297], [8.588, 2.186, 9.509], [9.522, 5.233, 7.639], [4.579, 2.836, 14.381], [1.974, 2.402, 10.51], [10.381, 8.952, 8.975], [7.81, 1.194, 6.726], [5.103, 0.162, 6.762], [3.623, 8.076, 7.308], [10.182, 1.938, 9.324], [8.063, 1.703, 10.97], [5.194, 0.178, 8.37], [0.514, 9.245, 5.705], [6.644, 5.122, 7.313], [0.252, 3.848, 5.813], [9.777, 5.136, 6.052], [2.837, 1.387, 11.423], [9.757, 2.389, 13.009], [8.309, 4.967, 5.33], [0.142, 9.9, 20.031], [5.418, 8.473, 21.859], [5.419, 5.754, 21.675], [1.921, 7.008, 23.257], [1.92, 5.755, 21.675], [2.014, 0.925, 12.727], [8.789, 6.045, 19.467], [5.416, 1.753, 23.248], [7.178, 9.899, 19.9], [3.666, 0.46, 23.613], [3.664, 9.869, 20.022], [7.167, 9.591, 22.145], [0.168, 4.346, 22.162], [1.915, 3.228, 21.866], [3.516, 8.671, 18.215], [7.164, 2.9, 23.682], [8.914, 1.753, 23.251], [8.917, 3.231, 21.87], [7.135, 1.883, 19.579], [3.704, 3.298, 18.467], [9.072, 2.353, 17.943], [7.167, 8.155, 23.679], [1.911, 0.504, 21.662], [8.922, 5.759, 21.681], [8.914, 0.506, 21.662], [1.92, 8.475, 21.858], [7.194, 4.598, 20.028], [0.165, 2.9, 23.684], [5.416, 0.502, 21.661], [8.792, 7.588, 14.781], [3.667, 4.343, 22.155], [1.955, 0.759, 19.598], [0.124, 4.59, 19.8], [5.501, 5.884, 19.592], [3.669, 8.156, 23.678], [1.88, 5.963, 19.514], [7.104, 3.275, 18.091], [0.374, 3.27, 18.218], [5.381, 4.552, 18.059], [3.845, 7.071, 19.412], [5.418, 7.007, 23.258], [0.242, 1.92, 19.753], [0.082, 7.101, 19.76], [3.671, 4.608, 20.065], [7.164, 0.458, 23.618], [3.671, 5.712, 23.63], [0.37, 8.749, 16.274], [2.033, 2.11, 17.966], [3.704, 1.902, 19.916], [3.668, 9.591, 22.141], [6.755, 6.018, 14.504], [5.197, 1.967, 17.837], [7.168, 5.712, 23.635], [2.616, 6.565, 14.166], [8.918, 8.478, 21.867], [8.4, 4.917, 17.784], [8.949, 0.84, 19.515], [5.418, 3.227, 21.863], [0.176, 5.712, 23.638], [1.914, 1.753, 23.25], [8.894, 7.491, 17.835], [5.403, 0.672, 19.526], [7.188, 8.812, 17.995], [7.255, 9.809, 16.142], [0.169, 9.593, 22.143], [0.163, 0.458, 23.618], [8.92, 7.01, 23.263], [0.132, 8.639, 18.361], [7.167, 4.345, 22.16], [1.896, 9.877, 18.161], [3.665, 2.901, 23.679], [0.172, 8.156, 23.677], [5.289, 9.724, 18.05], [1.805, 7.342, 17.994], [2.086, 4.593, 18.056], [1.662, 7.344, 15.921], [7.969, 6.306, 16.211], [8.298, 6.192, 13.333], [9.145, 9.453, 15.523], [0.818, 1.706, 14.052], [0.382, 5.795, 16.226], [6.332, 7.283, 16.918], [8.737, 2.463, 15.118], [0.419, 5.196, 13.629], [7.107, 2.612, 16.171], [8.845, 4.644, 14.885], [5.012, 7.346, 14.756], [9.946, 0.752, 15.077], [7.04, 7.176, 19.56], [9.898, 7.819, 12.082], [9.044, 10.007, 17.997], [5.69, 1.028, 15.319]]}, "structure_after_r2SCAN": {"cell_angstrom": [10.5, 10.5, 29.0], "elements": "Si O O Si O O O O O O O O O O Si O O O O Si O Si O Si O O O Si O O Si O Si Si O O O O O Si O O Si Si Si Si Si O O O O O O Si Si O O O Si Si Si Si O O O O O O Si Si O O O O O Hf O O Hf Hf O O O Hf Hf O Hf O Hf O O Hf O O O O O O O O O O Hf Hf O Hf O Hf Hf Hf O O Hf O O O O O O O O Hf O O O O O O Hf O O Hf O Hf Hf O Hf O Hf Hf Hf O O O O O O Sc Sc Sc Sc Sc O O Sc O O O La O O O O La", "tags": "01100000110010110111111101010010011001101110101111100110110000110000011012222112121222122211122222122121112111112111221112112121122211112221212211111111111111111111", "positions_angstrom": [[5.218, 5.362, 8.081], [3.252, 8.603, 15.752], [8.445, 3.781, 9.473], [4.324, 3.213, 6.192], [1.137, 1.319, 6.008], [6.629, 0.207, 6.21], [0.399, 10.289, 8.162], [4.559, 6.758, 7.522], [0.558, 4.299, 9.611], [0.239, 3.479, 15.392], [2.836, 3.386, 5.55], [2.194, 7.564, 6.738], [0.964, 8.213, 9.926], [7.838, 1.337, 8.328], [1.054, 2.797, 9.313], [9.66, 6.229, 10.131], [4.456, 1.588, 6.321], [9.127, 9.303, 9.958], [7.215, 5.395, 11.543], [8.548, 1.386, 12.42], [5.297, 5.402, 9.689], [4.366, 9.864, 9.505], [3.392, 0.114, 10.522], [3.956, 3.435, 12.961], [0.028, 6.51, 5.59], [9.046, 10.264, 12.504], [10.154, 7.907, 7.743], [0.378, 7.038, 10.869], [5.563, 3.87, 5.316], [4.366, 4.037, 7.615], [10.244, 4.947, 14.866], [4.326, 9.26, 6.369], [7.028, 4.199, 6.018], [9.608, 4.89, 9.204], [1.623, 6.221, 11.465], [3.38, 8.829, 8.734], [7.637, 2.713, 6.226], [5.56, 9.224, 10.376], [4.12, 2.151, 11.972], [1.472, 2.885, 6.286], [5.167, 7.067, 11.785], [7.477, 8.262, 11.806], [5.843, 8.557, 11.801], [0.607, 7.782, 6.42], [1.779, 5.507, 12.918], [0.201, 0.11, 6.541], [8.9, 8.968, 11.536], [4.761, 4.644, 12.26], [7.456, 1.538, 13.591], [2.367, 3.986, 12.914], [5.375, 9.268, 13.146], [1.792, 2.91, 7.878], [9.182, 0.542, 6.229], [5.664, 5.566, 11.274], [8.598, 2.152, 9.504], [9.522, 5.233, 7.639], [4.244, 2.958, 14.444], [2.059, 2.304, 10.426], [10.381, 8.952, 8.975], [7.81, 1.194, 6.726], [5.103, 0.162, 6.762], [3.623, 8.076, 7.308], [10.195, 1.905, 9.351], [8.021, 1.574, 10.903], [5.194, 0.178, 8.37], [0.514, 9.245, 5.705], [6.644, 5.122, 7.313], [0.252, 3.848, 5.813], [9.777, 5.136, 6.052], [2.839, 1.312, 11.434], [9.746, 2.417, 12.767], [8.309, 4.967, 5.33], [-0.018, 10.234, 19.551], [5.23, 8.8, 21.37], [5.231, 6.081, 21.185], [1.734, 7.335, 22.767], [1.732, 6.082, 21.185], [1.934, 0.891, 12.689], [8.65, 6.349, 19.048], [5.228, 2.08, 22.759], [6.946, 10.2, 19.446], [3.478, 0.787, 23.123], [3.48, 10.184, 19.516], [6.979, 9.918, 21.656], [-0.02, 4.673, 21.673], [1.728, 3.555, 21.377], [3.325, 8.995, 17.721], [6.977, 3.227, 23.193], [8.727, 2.08, 22.761], [8.73, 3.558, 21.38], [6.972, 2.174, 19.119], [3.518, 3.602, 18.004], [8.908, 2.625, 17.385], [6.979, 8.482, 23.189], [1.724, 0.831, 21.172], [8.734, 6.086, 21.191], [8.727, 0.833, 21.172], [1.732, 8.802, 21.369], [6.983, 4.908, 19.553], [-0.022, 3.226, 23.194], [5.228, 0.829, 21.171], [8.675, 7.684, 14.412], [3.48, 4.67, 21.666], [1.759, 1.074, 19.108], [-0.046, 4.921, 19.331], [5.356, 6.246, 19.046], [3.482, 8.483, 23.188], [1.725, 6.274, 19.044], [6.89, 3.575, 17.679], [0.209, 3.595, 17.737], [5.196, 4.826, 17.58], [3.674, 7.4, 18.921], [5.231, 7.334, 22.768], [0.045, 2.249, 19.261], [-0.074, 7.436, 19.304], [3.496, 4.943, 19.572], [6.977, 0.785, 23.128], [3.483, 6.038, 23.14], [0.138, 8.972, 15.812], [1.856, 2.415, 17.495], [3.495, 2.226, 19.47], [3.481, 9.918, 21.652], [6.611, 6.171, 14.264], [4.996, 2.241, 17.436], [6.981, 6.039, 23.146], [2.485, 6.474, 13.992], [8.731, 8.804, 21.378], [8.25, 5.17, 17.397], [8.781, 1.155, 19.046], [5.23, 3.554, 21.374], [-0.012, 6.039, 23.149], [1.727, 2.08, 22.76], [8.699, 7.766, 17.42], [5.199, 0.975, 19.061], [7.01, 9.057, 17.641], [7.127, 9.862, 15.717], [-0.018, 9.92, 21.654], [-0.025, 0.785, 23.129], [8.733, 7.337, 22.774], [-0.065, 8.955, 17.892], [6.98, 4.672, 21.671], [1.707, 10.194, 17.657], [3.478, 3.228, 23.189], [-0.015, 8.483, 23.187], [5.114, 10.054, 17.516], [1.63, 7.658, 17.536], [1.917, 4.912, 17.58], [1.436, 7.574, 15.518], [7.812, 6.534, 15.89], [8.156, 6.226, 13.063], [8.962, 9.625, 14.922], [0.777, 1.898, 13.923], [0.092, 6.061, 15.922], [6.054, 7.411, 16.757], [8.634, 2.592, 15.081], [0.209, 5.312, 13.344], [6.866, 2.813, 15.823], [8.656, 4.75, 14.626], [4.786, 7.375, 14.516], [9.898, 0.966, 14.924], [6.927, 7.499, 19.232], [9.99, 7.835, 12.014], [8.822, 10.283, 17.605], [5.53, 1.077, 15.083]]}, "run_times": ["melt and quench of 2 cells with the learned potential PET-MAD, 64 runs (164 atoms): 1,986 to 5,424 s each on 4 vCPUs (AMD EPYC, Intel Xeon).", "r²SCAN relaxation, 128 runs (164 atoms): 110 to 802 s each on 16 vCPUs (AMD EPYC, Intel Xeon).", "HSE06 single point, 4 runs (164 atoms): 373 to 626 s each on 16 vCPUs (AMD EPYC, Intel Xeon)."]}